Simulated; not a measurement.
{"formula": "Ba5Au2O2", "space_group": "C2/m", "property": "electric field gradients and quadrupole couplings", "method": {"name": "r²SCAN+rVV10", "program": "dft", "known_error": "These runs use's own PAW data, which differ from the ground state's."}, "notes": ["The gradients are for atoms at rest. Vzz is the tensor's principal value of largest size. A coupling is the size of eQVzz/h, for the isotope's tabulated quadrupole moment Q (Stone, IAEA, INDC(NDS)-0833, 2021). A site's number counts its element's sites in the structure's order.", "Spin–orbit coupling is left out, which can move the gradients at and beside Au. In our tests it moved some heavy elements' by next to nothing, and Bi's in Bi₂Se₃ by over half."], "caution": "Some of these results are doubtful; see the notes after them.", "values": {"sites": {"Ba1": {"Vzz_1e21_V_per_m2": -24.7, "asymmetry": 0.19, "isotope": "137Ba", "quadrupole_coupling_size_MHz": 141, "highest_NQR_line_MHz": 71.0}, "Ba2": {"Vzz_1e21_V_per_m2": -18.6, "asymmetry": 0.19, "isotope": "137Ba", "quadrupole_coupling_size_MHz": 106, "highest_NQR_line_MHz": 53.4}, "Ba3": {"Vzz_1e21_V_per_m2": 17.9, "asymmetry": 0.05, "isotope": "137Ba", "quadrupole_coupling_size_MHz": 102, "highest_NQR_line_MHz": 51.0}, "Au": {"Vzz_1e21_V_per_m2": 13.2, "asymmetry": 0.77, "Vzz_axis": "towards a neighbouring Ba", "isotope": "197Au", "quadrupole_coupling_size_MHz": 175, "highest_NQR_line_MHz": 95.6}, "O": {"Vzz_1e21_V_per_m2": -0.76, "asymmetry": 0.12, "isotope": "17O", "quadrupole_coupling_size_MHz": 0.471, "highest_NQR_line_MHz": 0.141}}}, "structure": {"cell": {"a": 13.892, "b": 5.538, "c": 7.745, "beta": 111.21}, "sites": [["Ba", "2a", 0, 0, 0], ["Ba", "4i", 0.1503, 0, 0.5519], ["Ba", "4i", 0.3406, 0, 0.1114], ["Au", "4i", 0.3995, 0, 0.7115], ["O", "4i", 0.1554, 0, 0.8753]], "relaxed_in": "r²SCAN+rVV10", "starting_structure": "a calculated one from the Alexandria database"}, "ground_state": {"method": "r²SCAN+rVV10", "program": "dft", "energy_above_hull_meV_per_atom": 83, "magnetic_order": "none"}, "notes_on_the_results": {"notes": ["By Löwdin's projections in the DFT code, Au's d orbitals hold 9.70 electrons, and dxy + dx²−y² − (dxz + dyz)/2 − dz² is +0.01, with z along the axis of Vzz. These counts move charge from anions to cations, so they compare only between sites with like neighbours, and to about 0.03 electron. A positive imbalance makes Vzz more positive, but uneven p orbitals, which aren't counted, often outweigh it.", "The gradient at Au is less sure than the known error says. Those of linear gold(I) were 11 to 38% too small, and those of square-planar gold(III) up to 1.9 mm/s off, most of all where the measured one is near zero.", "At Ba1, Ba2, Ba3 and O, a coarser mesh of k-points may change the gradient by up to a quarter, or by 0.04 × 10²¹ V/m² where it is small."]}, "run_times": {"this_property": ["r²SCAN+rVV10 single point with electric field gradients (9 atoms, 1,485 k-points): 53 s on 16 vCPUs (Intel Xeon).", "r²SCAN+rVV10 single point with electric field gradients on a coarser k-mesh as a check (9 atoms, 672 k-points): 2.6 min on 4 vCPUs (Intel Xeon).", "r²SCAN+rVV10 single point (9 atoms, 360 k-points): 17 s on 16 vCPUs (AMD EPYC).", "Together these used 29 vCPU-minutes."]}}